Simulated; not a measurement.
{"formula": "RbIn5S8", "space_group": "C2/m", "property": "point defect", "of": {"defect": "interstitial H"}, "method": {"name": "DD-RSH-CAM supercell at one k-point, with the atoms held where r²SCAN left them after a search in PBEsol, and corrected for its size", "program": "VASP 6.6.1, with our DFT code for the band gap and the permittivities, and pydefect 0.10.1 for the correction"}, "notes": ["Charges from +1 to −1 were calculated, in a supercell of 56 atoms whose images lie 11.2 Å apart. There, at one mean-value k-point, away from Γ, VASP relaxed twelve defect structures with PBEsol, and then, with r²SCAN, the best at each charge that the defect held. A relaxation stops, often at its first step in the second functional, once it is predicted to gain under 4 meV more in the first or 8 meV in the second, and that gain is counted. One that runs out of steps may have up to 50 meV left. The size correction (after Kumagai and Oba) uses a static permittivity of 16 to 29 by axis.", "Only its likeliest places were calculated, so a lower one may have been missed. Only the nearest neighbours are listed, so longer bonds may be left out.", "A shallow level's depth isn't the hybrid's own, since the model takes its mass and permittivity from the study in r²SCAN.", "The remaining notes are on the crystal's structure and ground state.", "The gap in r²SCAN is typically 20 to 30% too narrow, by our tests."], "structure": {"cell": {"a": 19.122, "b": 3.883, "c": 9.346, "beta": 103.11}, "sites": [["Rb", "2a", 0, 0, 0], ["In", "2d", 0, 0.5, 0.5], ["In", "4i", 0.1484, 0, 0.4224], ["In", "4i", 0.2111, 0, 0.8389], ["S", "4i", 0.0837, 0, 0.6313], ["S", "4i", 0.2634, 0, 0.3469], ["S", "4i", 0.3345, 0, 0.0209], ["S", "4i", 0.4264, 0, 0.705]], "relaxed_in": "r²SCAN", "starting_structure": "a calculated one from the Materials Project"}, "values": {"host_band_gap_eV": 2.74, "stable_charges": [1, 0], "further_charges_may_be_stable": true, "transition_levels": [{"charges": "+1/0", "above_valence_band_eV": 2.74, "below_conduction_band_eV": 0.0, "kind": "shallow donor"}]}, "ground_state": {"method": "r²SCAN", "program": "our DFT code", "energy_above_hull_meV_per_atom": 0, "magnetic_order": "none"}, "notes_on_the_results": {"notes": ["VASP then ran DD-RSH-CAM on three of the defect's structures and on the perfect cell, with the atoms held. Those are the states that were stable in r²SCAN or might become so, and the hybrid hasn't tested any other charge. The valence-band top is the perfect cell's highest level, moved by r²SCAN's step from its k-point to the true top, and the gap of 2.7 eV is DD-RSH-CAM's by our DFT code. DD-RSH-CAM's share of exact exchange falls from 100% at short range to 16% at long range, which is the inverse of the crystal's electronic permittivity, and is half way between at 0.4 Å.", "As the Fermi level rises through the gap, the defect's charge goes from +1 to 0. (+1/0) is shallow: no deeper state of its electron was found, and a hydrogen-like model with a calculated band mass of 0.21 free-electron masses binds it by under 0.01 eV. No negative state was found to be stable in the gap (but no starting structure put a second electron into the first one's distortion).", "Counting from the valence-band top, the study from r²SCAN's energies, in HSE06's gap of 2.3 eV, has (+1/0) at 2.16 eV. That puts (+1/0) 0.17 eV below HSE06's conduction-band bottom. That study's energy at a charge of 0 isn't plain r²SCAN's, whose self-interaction tends to spread a carrier. The trapped electron's energy is taken from its orbital, as calculated in the same structure without that carrier. Not all of that study's levels are settled.", "At a charge of +1, it has 1 S at 1.36 Å."], "on_the_method": {"known_error": "This sort of defect wasn't checked systematically, but donors' levels deeper than 0.1 eV were 0.4 eV from measured ones on average, and anion vacancies' 0.2 eV."}}, "run_times": {"this_property": ["Our DFT code, r²SCAN DFPT permittivity and Born charges with their ground state (14 atoms, 60 k-points, further k-points of its own for the field's response): 47 s on 16 vCPUs (AMD EPYC).", "Our DFT code, RPA@r²SCAN dielectric matrix at one q-point with its ground state (14 atoms, 3 k-points, 1,410 empty bands, 150 eV screening cutoff): 44 s on 16 vCPUs (Intel Xeon).", "Our DFT code, DD-RSH-CAM single point (14 atoms, 36 k-points): 95 s on 16 vCPUs (Intel Xeon).", "Our DFT code, DD-RSH-CAM's screened stand-in single point with band energies (14 atoms, 36 k-points, bands at 3 k-points): 2.9 min on 16 vCPUs (Intel Xeon).", "Our DFT code, r²SCAN single point (14 atoms, 24 k-points): 11 s on 4 vCPUs (Intel Xeon).", "Our DFT code, HSE06 single point with band energies (14 atoms, 36 k-points, bands at 3 k-points): 2.3 min on 16 vCPUs (Intel Xeon).", "Our DFT code, r²SCAN single point with band energies (14 atoms, 60 k-points, bands at 4 k-points): 16 s on 4 vCPUs (Intel Xeon).", "Our DFT code, r²SCAN DFPT Γ-point phonons, permittivity and Born charges with their ground state (14 atoms, 60 k-points, further k-points of its own for the field's response): 54 s on 16 vCPUs (AMD EPYC).", "Our DFT code, r²SCAN DFPT Γ-point phonons with their ground state (14 atoms, 192 k-points): 65 s on 16 vCPUs (AMD EPYC).", "pydefect, finite-size charge corrections, 17 runs: 2 to 3 s each on 4 vCPUs, summing to 35 s.", "Its runs, timed or not, include those on the perfect crystal, and the semilocal search for the defect's structures."]}}